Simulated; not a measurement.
{"formula": "Ag2Zn", "space_group": "I4/mmm", "property": "optical response and colour of a metal", "method": {"name": "r²SCAN", "program": "dft", "known_error": "In our tests on 21 metals, its reflectance near 633 nm missed the measured one by 4 percentage points in the median, but by 19 to 28 in copper, TiN and AuAl₂, and in an earlier test by 38 in VN."}, "notes": ["The spectrum is that of independent particles, without local fields or spin–orbit coupling. The free electrons' damping isn't calculated, but taken as 0.1 eV. The transitions between bands are smeared by 0.1 eV, and their lifetimes, which would smooth peaks and dips, are left out.", "A reflectance is a flat surface's at normal incidence, and the colour is that of its mirror reflection in daylight. They and ε are means over polarisations. The film is free-standing and has that mean ε, and the sunlight is AM1.5G. The sphere is far smaller than the wavelength, and a value for a range is a mean over photon energy.", "r²SCAN puts the filled d bands of Ag too high, so any transitions from them begin too low, in a true metal by some tenths of an eV.", "The lowest plasmon is taken as the first energy at which ε₁ rises through zero with an ε₂ under 2, or under 5 if that zero is sharp."], "values": {"unscreened_plasma_energy_of_free_electrons_eV": 9.17, "least_unscreened_plasma_energy_over_polarisations_eV": 9.01, "polarisation_of_plasmon_and_onset": "none, as they are those of the mean ε", "lowest_plasmon_eV": null, "interband_onset_eV": null, "reflectance_percent": {"450 nm": 59, "550 nm": 89, "633 nm": 94, "650 nm": 95}, "permittivity_at_633_nm": {"ε1": -18, "ε2": 2.7}, "interband_ε2": {"0.5 eV": 26, "0.75 eV": 21, "1 eV": 9.8, "1.25 eV": 7.8, "1.5 eV": 3.2, "2 eV": 1.6, "3 eV": 6.0, "5 eV": 3.6}, "plasmonic_quality_−ε1/ε2_at_633_nm": 6.9, "colour_CIELAB": {"L*": 95, "a*": -2, "b*": 21, "C*": 21}, "sunlight_absorbed_by_an_opaque_piece_percent": 12, "daylight_through_a_10_nm_film_percent": 51, "width_of_hyperbolic_range_eV": 0.0, "absorption_of_a_small_sphere_in_water_um2_per_um3": {"400 to 700 nm": 27, "700 to 1350 nm": 0.63}, "mean_interband_ε2_from_800_to_2500_nm": 12}, "structure": {"cell": {"a": 2.921, "c": 11.345}, "sites": [["Ag", "4e", 0, 0, 0.3412], ["Zn", "2a", 0, 0, 0]], "relaxed_in": "r²SCAN", "starting_structure": "a calculated one, made by putting other elements into a structure from the Materials Project or the Crystallography Open Database and relaxing it with the learned potential PET-OMat"}, "ground_state": {"method": "r²SCAN", "program": "dft", "energy_above_hull_meV_per_atom": 13, "magnetic_order": "none"}, "notes_on_the_results": {"notes": ["The free electrons' plasma energy is 9.17 eV (9.3 across c and 9.0 along c). The mean ε₁ first rises through zero at 7.20 eV, but with an ε₂ of 2.2 that is too damped to count as a plasmon. With such a loss a zero counts only if its width is under a fifth of its energy, and this one's width is 3.49 eV. The mean ε has no plasmon up to 21 eV.", "Up to 8 eV, the mean ε₂ of the transitions between bands has a local peak of 5.9 at 3.0 eV. It is already over 1 at 0.3 eV, the lowest energy that is looked at, so no onset is given.", "At 633 nm, depending on the polarisation, it reflects 95% across c and 91% along c, a contrast of 4 points.", "The absorption of a small sphere of it in water has no strong, clear peak between 0.5 and 5 eV, but rises to 118 μm² per μm³ by 5 eV. The sphere's plasmon needs ε₁ near −3.5 and a small ε₂.", "From 7.13 eV to 7.32 eV, ε₁ is negative for one polarisation and positive for another. But to count as hyperbolic it has to be larger in size than ε₂ in both, and no such range is 0.05 eV wide. Within that stretch it comes nearest at 7.24 eV, where ε is 0.12 + 2.3i across c and −0.10 + 1.9i along c.", "The remaining notes are on the crystal's structure and ground state.", "The crystal lies 13 meV per atom above another structure of this formula, one from Alexandria in space group P-62m."]}, "run_times": {"this_property": ["r²SCAN single point with independent-particle optics (3 atoms, 1,125 k-points, 16 empty bands): 2.1 min on 4 vCPUs (AMD EPYC)."]}}